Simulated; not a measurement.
{"formula": "MgMnTe4", "space_group": "P2_1/c", "property": "orbital make-up of the electronic states", "method": {"name": "r²SCAN+rVV10, with Löwdin's projections of the states", "program": "our DFT code", "known_error": "In our tests on 61 crystals, our DFT code and VASP agreed within 0.05 eV on a centre and 1 point on a share nine times in ten, but another choice of orbitals often changes a share by 10 to 60% of itself, and typically moves a centre by 0.1 eV, or by 0.3 for an early metal's d and 0.7 for a metal's p."}, "notes": ["Our DFT code projects the states on free atoms' orbitals, made orthogonal by Löwdin's method, and our own script averages over energy, so counts and shares are approximate.", "A shell's centre is the mean energy of the middle 80% of its filled states, over all its element's atoms, and its marks are the means around their 10% and 90% points. Its count includes its share of the bonds, so a formally empty shell has one too.", "Energies are from the valence-band top, and states are counted down to −12 eV, or −17 for Te 5s and Te 5p. A shell may have gaps between its marks, so its centre is a mean and needn't be a level. Weight in a distant band can pull a mark far out, and the centre too.", "The shares of the highest filled and the lowest empty state are means over any states that are degenerate with them. Those within 0.3 eV can differ, since a flatter band nearby can outweigh that state.", "The rest of the states lies in shells that aren't named, such as most elements' outer s, or in no orbital, as between the atoms. Most metals' empty p shells aren't projected on, so their neighbours' counts and shares take in part of that weight.", "These states are calculated without spin–orbit coupling, which would split Te 5p.", "The remaining notes are on the crystal's structure and ground state.", "Without a U, the gap in r²SCAN+rVV10 of a compound with moments on an open d shell can be several times too narrow.", "r²SCAN+rVV10 can choose the wrong magnetic order, or give one to a crystal that really has none."], "values": {"filled_shells": {"Mn 3d": {"electrons_per_atom": 5.4, "centre_eV": -3.56, "lower_mark_eV": -4.5, "upper_mark_eV": -1.7}, "Te 5s": {"electrons_per_atom": 1.9, "centre_eV": -11.63, "lower_mark_eV": -13.0, "upper_mark_eV": -8.7}, "Te 5p": {"electrons_per_atom": 4.6, "centre_eV": -3.23, "lower_mark_eV": -5.5, "upper_mark_eV": -1.3}}, "shares_within_0.3_eV_of_the_valence_band_top_percent": {"Te 5p": 81, "Mn 3d": 15, "Te 5s": 1, "the rest": 3}, "shares_within_0.3_eV_of_the_conduction_band_bottom_percent": {"Te 5p": 62, "Mn 3d": 25, "Te 5s": 3, "the rest": 10}, "shares_of_the_highest_filled_state_percent": {"Te 5p": 85, "Mn 3d": 12, "Te 5s": 1, "the rest": 2}, "shares_of_the_lowest_empty_state_percent": {"Te 5p": 54, "Mn 3d": 28, "Te 5s": 1, "the rest": 16}}, "structure": {"cell": {"a": 6.989, "b": 6.975, "c": 6.969, "beta": 89.81}, "sites": [["Mg", "2a", 0, 0, 0], ["Mn", "2d", 0.5, 0, 0.5], ["Te", "4e", 0.1191, 0.1113, 0.3875], ["Te", "4e", 0.391, 0.6179, 0.3831]], "relaxed_in": "r²SCAN+rVV10", "starting_structure": "a calculated one from the Materials Project"}, "ground_state": {"method": "r²SCAN+rVV10", "program": "our DFT code", "energy_above_hull_meV_per_atom": 6, "magnetic_order": "antiferromagnetic"}, "run_times": {"this_property": ["Our DFT code, r²SCAN+rVV10 single point with density of states (12 atoms, 5×5×5 k-mesh, 8×8×8 k-mesh for the density of states, spin-polarised): 2.3 min on 16 vCPUs (AMD EPYC)."]}}